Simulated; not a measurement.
{"formula": "ThNI", "space_group": "P4/nmm", "property": "point defect", "of": {"defect": "C on N's site"}, "method": {"name": "HSE06 supercell at one k-point, with the atoms held where r²SCAN+rVV10 left them after a search in PBEsol, and corrected for its size", "program": "VASP 6.6.1, with our DFT code for the band gap and the permittivities, and pydefect 0.10.1 for the correction", "known_error": "Only two deep acceptors' levels were checked, which were 0.06 and 0.13 eV deeper than measured."}, "notes": ["Charges from +3 to −1 were calculated, in a supercell of 48 atoms whose images lie 11.6 Å apart. There, at one k-point, VASP relaxed 14 defect structures with PBEsol, and then, with r²SCAN+rVV10, the best at each charge that the defect held. A relaxation stops, often at its first step in the second functional, once it is predicted to gain under 4 meV more in the first or 8 meV in the second, and that gain is counted. One that runs out of steps may have up to 50 meV left. The size correction (after Kumagai and Oba) uses a static permittivity of 7 to 22 by axis.", "The remaining notes are on the crystal's structure and ground state.", "The gap in r²SCAN+rVV10 is typically 20 to 30% too narrow, by our tests.", "With spin–orbit coupling a gap in r²SCAN+rVV10 is usually too narrow, so it needn't be nearer the real one than the gap without."], "caution": "Some of these results are doubtful; see the notes after them.", "values": {"host_band_gap_eV": 3.71, "stable_charges": [3, -1], "further_charges_may_be_stable": true, "transition_levels": [{"charges": "+3/-1", "above_valence_band_eV": 1.51, "below_conduction_band_eV": 2.21}]}, "structure": {"origin_choice": 2, "cell": {"a": 4.108, "c": 9.267}, "sites": [["Th", "2c", 0.25, 0.25, 0.1227], ["N", "2a", 0.75, 0.25, 0], ["I", "2c", 0.25, 0.25, 0.6643]], "relaxed_in": "r²SCAN+rVV10", "starting_structure": "a calculated one from the Materials Project"}, "ground_state": {"method": "r²SCAN+rVV10", "program": "our DFT code", "energy_above_hull_meV_per_atom": 0, "magnetic_order": "none"}, "notes_on_the_results": {"notes": ["VASP then ran HSE06 on six of the defect's structures and on the perfect cell, with the atoms held. Those are the states that were stable in r²SCAN or might become so, and the hybrid hasn't tested any other charge. The valence-band top is the perfect cell's highest level, moved by r²SCAN's step from its k-point to the true top, and the gap of 3.7 eV is HSE06's by our DFT code. These values leave out spin–orbit coupling, which narrows the ground state's gap by 0.24 eV.", "As the Fermi level rises through the gap, the defect's charge goes from +3 to −1. (+3/−1) lies 1.51 eV above the valence-band top and 2.21 eV below the conduction-band bottom. It takes more than one electron at once (negative U), and there the charge +2 lies 0.18 eV higher, +1 lies 0.85 eV higher and 0 lies 0.26 eV higher.", "Counting from the valence-band top, the study from r²SCAN+rVV10's energies, in the same gap, has (+3/−1) at 1.43 eV.", "At a charge of −1, it has 4 Th at 2.34 Å, where N had 4 Th at 2.35 Å. At a charge of +3, it has 1 N at 1.31 Å and 2 Th at 2.47 Å, where N had 4 Th at 2.35 Å, and lies 0.7 Å off the site, and one N atom has moved 0.9 Å towards the defect's site.", "Much of the conduction-band bottom lies on Th, whose 5f levels r²SCAN+rVV10 misplaces, so the defect's levels are less sure than usual.", "No charge more positive than +3 was calculated, though it may reach one, so a level may be missing. Only the nearest neighbours are listed, so longer bonds may be left out.", "HSE06 often makes so wide a gap too narrow, by a few tenths of an eV or, in the widest, by over 2 eV, so levels may lie further from one edge or both than is given, and one just inside the true gap may be missed."]}, "run_times": {"this_property": ["Our DFT code, r²SCAN single point, 2 runs (6 atoms): 3 s (64 k-points) and 8 s (256 k-points) on 4 vCPUs (Intel Xeon).", "Our DFT code, r²SCAN single point with band energies, 3 runs (6 atoms): from 4 s (64 k-points, bands at 10 k-points) to 9 s (64 k-points, bands at 55 k-points) on 4 vCPUs (Intel Xeon), summing to 18 s.", "Our DFT code, HSE06 single point with band energies (6 atoms, 36 k-points, bands at 2 k-points): 18 s on 16 vCPUs (Intel Xeon).", "Our DFT code, r²SCAN DFPT Γ-point phonons, permittivity and Born charges with their ground state (6 atoms, 64 k-points, 64-point k-mesh for the field's response in a reduced basis): 2.0 min on 4 vCPUs (Intel Xeon).", "pydefect, finite-size charge corrections, 24 runs: 2 to 3 s each on 4 vCPUs, summing to 54 s.", "Its runs, timed or not, include those on the perfect crystal, and the semilocal search for the defect's structures."]}}